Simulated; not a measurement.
{"formula": "HfZrSn4", "space_group": "Amm2", "property": "Bader charges", "method": {"name": "r²SCAN, with Bader's analysis of the density", "program": "our DFT code", "known_error": "In our tests on over 100 crystals, our DFT code's and VASP's mean charges of an element differed by 0.01 e in the median, and by about 0.3 e at most, in perchlorates, where our DFT code's match a calculation with all the electrons."}, "notes": ["Sites are numbered by element in the order of the structure's list, and are given only where an element's atoms differ by 0.05 e or more.", "A Bader charge is not an oxidation state: in a salt it's usually smaller, and in an alloy it also counts how the atoms share the space.", "Our own script averages the atoms' charges, and gives any maximum of the density on a bond between two like atoms of a non-metal or metalloid to those atoms.", "Electrons between the atoms, as in an electride, count as an atom's unless the density has a maximum there.", "The values leave out spin–orbit coupling."], "structure": {"cell": {"a": 4.198, "b": 4.141, "c": 15.818}, "sites": [["Hf", "2a", 0, 0, 0], ["Zr", "2b", 0.5, 0, 0.2077], ["Sn", "2a", 0, 0, 0.3545], ["Sn", "2a", 0, 0, 0.6687], ["Sn", "2b", 0.5, 0, 0.5369], ["Sn", "2b", 0.5, 0, 0.8544]], "relaxed_in": "r²SCAN", "starting_structure": "a calculated one from the Open Quantum Materials Database"}, "values": {"mean_charges_e": {"Hf": 1.29, "Zr": 1.27, "Sn": -0.64}, "charges_of_unlike_sites_e": {"Sn1": -0.47, "Sn2": -0.79, "Sn3": -0.82, "Sn4": -0.47}, "mean_basin_volumes_Å3": {"Hf": 17.1, "Zr": 16.8, "Sn": 25.9}}, "ground_state": {"method": "r²SCAN", "program": "our DFT code", "energy_above_hull_meV_per_atom": 37, "magnetic_order": "none"}, "run_times": {"this_property": ["Our DFT code, r²SCAN single point with Bader charges (6 atoms, 672 k-points): 36 s on 4 vCPUs (AMD EPYC)."]}}